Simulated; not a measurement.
{"molecule": "LaBr2", "what": "The cross section and rate for the ionisation of lanthanum dibromide by electrons, with its polarisability, in the gas", "formula": "Br2La", "about": "Each species is calculated as one molecule in vacuum, in its lowest form found. Molecules are chosen to fill series, and some have never been made.", "series": ["The ions of MBr2, in the gas", "The ions of LaX2, in the gas", "The ions of LaBrₙ, in the gas"], "method": {"structure": "The lowest form found of the neutral, a doublet, from starts that the learned potential OrbMol-v2 proposed. It was relaxed in ωB97X-D3(BJ), in PySCF.", "cross_section": "The binary-encounter-Bethe (BEB) model of Kim and Rudd (Phys. Rev. A 50, 3954), a formula with no fitted constant, on the binding and kinetic energies of Hartree–Fock orbitals from PySCF 2.15.1. Those are in def2-TZVP. The level with the largest share (99%) of the orbital that ωB97X-D3(BJ)'s ion lacks is moved to ωB97M-V's vertical ionisation energy, as is any that lies above that, and the others keep Hartree–Fock's energies, which are often too deep. The rates depend strongly on those levels, so they're rougher than the peak. It's the total over all the ions that a collision gives, but leaves out excitation followed by autoionisation. Orbitals of like energies are listed together. Atoms beyond Ne have that basis uncontracted, and SBKJC core potentials, after Huo and Kim (Chem. Phys. Lett. 319, 576). Ionisation from those cores is left out.", "on_G₀W₀'s_levels": "The same sum, on ωB97X-D3(BJ)'s orbitals in that basis, with their binding energies from PySCF's G₀W₀ (density-fitted, by analytic continuation), and with no level moved. Each estimates a band of the photoelectron spectrum, without spin–orbit coupling, though beyond about 20 eV a real band often breaks up into satellites. Levels that DFT puts deeper than 40 eV only keep DFT's energies, and are marked so. A level's make-up is Löwdin's, in the free atoms' orbitals. Each spin has levels of its own, which only roughly stand for the ion's multiplets.", "dipole_and_polarisability": "ωB97M-V without its VV10 term, in PySCF, with all electrons in x2c-TZVPPall and diffuse functions. The polarisability is the electronic part alone, from the dipole in small static fields."}, "checks_against_measurements": ["On 1 measured peak cross section of a transition metal's compound, BEB on Hartree–Fock's levels is off by 0.30 Å² (2.0%), but that is too few to judge. BEB on G₀W₀'s levels is off by 9.7%.", "The rates, and the cross sections away from the peak, aren't checked.", "On 23 measured first photoelectron bands of transition metals' compounds (mostly closed shells), G₀W₀ is off by a mean of 0.25 eV (2.6%) and at most 0.7 eV, which passes the limit of 5% that was set beforehand. Their deeper levels aren't checked.", "On 16 measured polarisabilities (of hydrides, halides, three metallocenes and OsO4), ωB97M-V is off by a mean of 0.31 Å³ (3.6%), which passes the limit of 6% that was set beforehand, as do its trends. It had no case like this one, so this counts as unchecked."], "vertical_ionisation_energy_eV": {"ωB97M-V": 5.95, "PBE0-D3(BJ)": 6.02, "r²SCAN-D4": 6.01, "B2GP-PLYP-D3(BJ)": 6.01, "CCSD(T)": 6.01}, "Hartree–Fock_orbitals_[binding_eV,kinetic_eV,electrons]": [[6.2, 10.9, 1, "moved to the ionisation energy"], [10.9, 17.5, 4], [11.1, 16.9, 4], [11.6, 19.5, 2], [11.9, 18.5, 2], [26.0, 18.1, 2], [26.6, 16.1, 2], [28.7, 24.8, 1], [29.5, 22.4, 3], [30.1, 19.5, 2], [50.0, 17.1, 2]], "BEB_cross_section_Å²": {"8 eV": 0.867, "10 eV": 1.55, "12 eV": 2.66, "15 eV": 5.53, "20 eV": 8.98, "30 eV": 12.4, "50 eV": 14.5, "70 eV": 14.3, "100 eV": 13.1, "200 eV": 9.66, "500 eV": 5.36, "1000 eV": 3.17}, "its_peak": {"eV": 56, "Å²": 14.5}, "BEB_rate_coefficient_for_Maxwellian_electrons_m³_per_s": {"kT = 2 eV": {"value": 2.2e-15, "with_the_methods'_highest_and_lowest_ionisation_energies": [2.1e-15, 2.2e-15]}, "kT = 3 eV": {"value": 9.5e-15, "with_the_methods'_highest_and_lowest_ionisation_energies": [9.3e-15, 9.5e-15]}, "kT = 5 eV": {"value": 3.9e-14, "with_the_methods'_highest_and_lowest_ionisation_energies": [3.9e-14, 3.9e-14]}, "kT = 10 eV": {"value": 1.4e-13, "with_the_methods'_highest_and_lowest_ionisation_energies": [1.4e-13, 1.4e-13]}}, "on_G₀W₀'s_levels": {"G₀W₀_levels_[binding_eV,kinetic_eV,electrons,make-up]": [[6.1, 12.4, 1, "52% La 6s, 42% La 5d"], [10.3, 17.7, 4, "97% Br 4p"], [10.5, 17.1, 4, "90% Br 4p"], [10.8, 19.5, 2, "84% Br 4p"], [11.2, 18.5, 2, "84% Br 4p"], [22.5, 17.0, 2, "80% Br 4s"], [22.9, 15.2, 2, "84% Br 4s"], [26.4, 24.3, 2, "100% La 5p"], [26.8, 20.8, 2, "83% La 5p"], [26.9, 22.9, 2, "92% La 5p"], [45.1, 17.3, 2, "99% La 5s", "DFT's"]], "BEB_cross_section_Å²": {"8 eV": 0.713, "10 eV": 1.34, "12 eV": 3.12, "15 eV": 6.27, "20 eV": 9.92, "30 eV": 13.7, "50 eV": 15.9, "70 eV": 15.7, "100 eV": 14.4, "200 eV": 10.5, "500 eV": 5.79, "1000 eV": 3.42}, "its_peak": {"eV": 55, "Å²": 16.0}, "BEB_rate_coefficient_for_Maxwellian_electrons_m³_per_s": {"kT = 2 eV": 2.1e-15, "kT = 3 eV": 1e-14, "kT = 5 eV": 4.3e-14, "kT = 10 eV": 1.6e-13}, "agreement": "Its first level, at 6.10 eV, is 3% above ωB97M-V's vertical ionisation energy. Its peak is 10% above that on Hartree–Fock's levels, and its rate at kT = 3 eV is 5% above theirs."}, "in_ωB97M-V": {"dipole_moment_D": 5.09, "mean_polarisability_Å³": "It has no value, since the dipole didn't change linearly with the field."}, "atoms_in_ωB97X-D3(BJ)_Å": "La 0.000 0.000 0.000; Br 2.486 1.052 0.002; Br -1.894 1.248 -1.463", "run_times": ["ωB97X-D3(BJ) relaxations of a neutral species, with its vibrations, and its single points in four functionals and with spin–orbit coupling, and its ions at that structure, its Hartree–Fock orbitals and its dipole in small fields, in PySCF (3 atoms): 777 s on 4 vCPUs (AMD EPYC).", "ωB97X-D3(BJ) single points of a neutral and its cation, with the neutral's Hartree–Fock orbitals and G0W0 levels, in PySCF (3 atoms): 69 s on 4 vCPUs (AMD EPYC)."]}